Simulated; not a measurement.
{"fragment": "Ni(CH2CHCH2)Cp", "formula": "NiC8H10", "abbreviations": {"Cp": "cyclopentadienyl, C5H5"}, "face": "Ni(111)", "about": "Part of a network of reactions for the thermal atomic layer deposition of Ni on itself. The slab was cut from the crystal at rev-vdW-DF2's lattice (a = 3.497 Å), and is 6.1 Å thick, with its lowest 50% of atoms held. It's a magnet in rev-vdW-DF2, with up to 0.7 μB on an atom, and the learned potentials that proposed its structures take no spin. In rev-vdW-DF2's tests of this slab with Cl, CO and an adatom, a finer k-mesh than the energies' moved an energy of adsorption by up to 0.01 eV (0.8%), a wider cell (where the site was the same) by 0.007 eV (0.4%), and more held layers by 0.01 eV (0.6%), where the percentages are of those energies' mean size. r²SCAN+rVV10 makes the clean slab a stronger magnet than rev-vdW-DF2 does (0.81 μB an atom against 0.65), and can stand apart on it: counted from CH₄ and H₂, it puts a C atom 0.48 eV higher, against at most 0.13 on the pure metals without spin.", "method": "Plane-wave PAW DFT. rev-vdW-DF2 made the structures and vibrations, from starts that learned potentials proposed, and r²SCAN+rVV10, optB88-vdW and RPBE are single points on those structures. optB88-vdW is close kin to rev-vdW-DF2, so their agreement shows little, and RPBE has no dispersion, so it binds large fragments too weakly. A star marks what is adsorbed. Each fragment is alone in its cell on a clean face, where a film that grows is crowded and rough. Energies are electronic, with no zero-point energy unless they say so. The slab is Ni64, with its lowest 32 atoms held, in a cell of 0.85 nm² by 25 Å, with a dipole correction. Its k-mesh is 2×2 shifted for structures and 3×3 shifted for energies, which are extrapolated from a Gaussian smearing of 0.2 eV. Each energy had a search for lower electronic states. rev-vdW-DF2's also tested for a magnet, and the other methods have spin only where it found one. Free molecules and solids were relaxed in rev-vdW-DF2 too, in cells and meshes of their own, and each method has one cutoff for them and the slab. Atoms count as bonded within 1.22 times the sum of their covalent radii plus 0.1 Å, and hollows of different stacking aren't told apart. Wavenumbers are with the slab held still, so by the reduced mass the stretch of a bond to one of its atoms is too low, by up to about half where that atom is much the lighter.", "search": "The learned potential PET-MAD relaxed 112 starts, which were made by bringing the free molecule down onto the face, so a form that lies behind a barrier isn't among them. It then tried 96 changes to the lowest. Another learned potential relaxed 144 more starts. DFT relaxed 5 of the proposed structures. Its metal stayed off the slab. ", "known_errors": ["Against 9 binding energies of H, O and small molecules on Ru, Rh and Ir, derived from measurements, the mean absolute error was 0.33 eV (29% of the mean size) in rev-vdW-DF2, 0.49 (43%) in r²SCAN+rVV10, 0.33 (29%) in optB88-vdW and 0.29 (25%) in RPBE. In rev-vdW-DF2, all of them were too strong. RPBE's error is mostly that of NH₃ and two alkanes, which it binds too weakly or not at all. In rev-vdW-DF2, 7 differences between them of over 0.2 eV (0.61 on average) were 25% off, and 100% had the right sign. So rev-vdW-DF2 missed our pass mark (0.2 eV and 25%, with differences under 50% off and 85% right in sign). Trends between faces are barely tested. No measured case had a halogen, a precursor or a large ligand, or was on Mo or a compound.", "In all 26 whole reactions that were checked against tabulated enthalpies (of metal halides, carbonyls and RuO₄), all four methods put the way from the gaseous precursor to the film too far uphill, by a mean 1.6 to 1.9 eV a molecule (47% to 57% of the mean size). Their spread doesn't show this error, and how it's shared among the steps is unknown.", "A random 75 early fragments were searched again, about three times as hard and from another seed. In rev-vdW-DF2 that found a state over 0.1 eV lower (3% of a mean formation energy) in 6 of them, by at most 0.8 eV. The larger ones among them had had about 50 to 65 starts on PET-MAD, where later ones have 112."], "first_starts_that_became_something_else_on_PET-MAD": {"Ni(Cp)* + CH2CHCH2*": 2, "Ni(CH2CHCH)(Cp)* + H*": 1}, "adsorption_energy_eV": {"reaction": "Ni(CH2CHCH2)Cp(g) → Ni(CH2CHCH2)(Cp)*", "rev-vdW-DF2": -1.08, "r²SCAN+rVV10": -1.18, "optB88-vdW": -1.03, "RPBE": 0.55, "range": "1.73 eV, 180% of their mean size (0.15 eV without RPBE)", "signs": "differ, but only by RPBE's"}, "formation_energy_eV": {"reaction": "Ni(solid) + 8 CH4(g) → Ni(CH2CHCH2)(Cp)* + 11 H2(g)", "rev-vdW-DF2": 8.73, "r²SCAN+rVV10": 9.72, "optB88-vdW": 8.77, "RPBE": 11.18, "range": "2.45 eV, 26% of their mean size (0.99 eV without RPBE)", "signs": "agree"}, "desorption": {"about": "Whole, by detailed balance with an ideal gas, assuming that every collision sticks with no barrier, on 15 sites a nm². It may react sooner. The adsorbate's atoms vibrate harmonically on a rigid slab, with imaginary modes and those under 50 cm⁻¹ raised to that, which understates the entropy of what is loosely bound.", "°C": [200, 300, 400], "rev-vdW-DF2_zero_point_change_on_adsorbing_eV": -0.08, "free_energy_of_adsorption_at_10_Pa_eV": {"rev-vdW-DF2": [0.16, 0.42, 0.67], "r²SCAN+rVV10": [0.05, 0.31, 0.57], "optB88-vdW": [0.21, 0.47, 0.73]}, "log10_rate_constant_per_s": {"rev-vdW-DF2": [5.5, 7.4, 8.8], "r²SCAN+rVV10": [4.4, 6.5, 8.0], "optB88-vdW": [6.1, 7.9, 9.2], "range": [1.7, 1.4, 1.2]}, "unbound_at_this_structure_or_too_weakly_bound_for_a_rate_in": ["RPBE"]}, "in_rev-vdW-DF2": {"bonded": "C to 1 Ni (×5)", "bonds_to_the_slab_Å": {"C10–Ni(s)": [2.13], "C12–Ni(s)": [2.11], "C14–Ni(s)": [2.14], "C16–Ni(s)": [2.18], "C18–Ni(s)": [2.15]}, "own_bonds_Å": {"Ni1–C2": 2.01, "Ni1–C5": 1.93, "C2–C5": 1.42, "Ni1–C7": 2.01, "C5–C7": 1.42, "Ni1–C10": 2.24, "Ni1–C12": 2.24, "C10–C12": 1.46, "Ni1–C14": 2.09, "C12–C14": 1.48, "Ni1–C16": 2.13, "C14–C16": 1.47, "Ni1–C18": 2.07, "C10–C18": 1.47, "C16–C18": 1.47}, "bader_charge_e": -0.11, "bader_charges_e": {"Ni1": 0.56, "C2": -0.14, "C5": -0.08, "C7": -0.14, "C10": -0.15, "C12": -0.16, "C14": -0.2, "C16": -0.18, "C18": -0.21}, "work_function_eV": {"clean": 5.33, "with_it": 3.73}, "d_band_centre_of_the_bonded_atoms_when_clean_eV": -1.46, "moment_of_the_cell_μB": {"clean": 41.45, "with_it": 40.43}, "largest_move_of_a_slab_atom_Å": 0.16, "wavenumbers_cm-1": "39 50 54 77 84 90 99 148 195 251 296 311 365 378 433 459 477 538 681 699 732 739 748 759 762 834 841 862 883 896 912 921 939 972 990 1001 1003 1184 1199 1204 1235 1243 1301 1321 1375 1453 1470 3018 3022 3040 3060 3087 3097 3102 3109 3110 3111", "poses_and_their_eV_above_it_on_the_structures_mesh": [["C to 1 Ni (×5)", 0.0], ["C to 1 Ni (×5)", 0.03]], "structure_Å": "Ni1 0.00 0.00 3.87; C2 -0.58 -1.07 5.47; H3 -1.62 -0.77 5.63; H4 -0.39 -2.15 5.51; C5 0.48 -0.17 5.74; H6 1.49 -0.54 5.93; C7 0.27 1.21 5.46; H8 1.12 1.90 5.48; H9 -0.71 1.66 5.62; C10 1.35 0.22 2.10; H11 2.37 0.49 2.40; C12 0.80 -1.13 2.11; H13 1.35 -2.02 2.43; C14 -0.67 -1.02 2.18; H15 -1.34 -1.84 2.41; C16 -1.03 0.40 2.05; H17 -2.01 0.82 2.29; C18 0.22 1.17 2.17; H19 0.30 2.23 2.40; Ni(s) 1.40 -0.63 0.15; Ni(s) -1.16 -0.62 0.13; Ni(s) 0.12 1.56 0.06"}, "run_times": ["a search for a fragment's poses with the learned potential PET-MAD (83 atoms): 794 s on 16 vCPUs (AMD EPYC).", "relaxations with a learned potential, and not DFT (83 atoms): 31 s on one shared H100.", "rev-vdW-DF2 relaxation of a slab, 6 runs (64 to 83 atoms): 78 to 649 s each on 16 vCPUs (AMD EPYC, Intel Xeon).", "rev-vdW-DF2 single point on a slab, with a search for lower electronic states, 3 runs (64 to 83 atoms): 123 to 237 s each on 16 vCPUs (AMD EPYC).", "r²SCAN+rVV10 single point on a slab, with a search for lower electronic states, 2 runs (64 to 83 atoms): 859 to 1,413 s each on 16 vCPUs (AMD EPYC, Intel Xeon).", "optB88-vdW single point on a slab, with a search for lower electronic states, 2 runs (64 to 83 atoms): 342 to 463 s each on 16 vCPUs (Intel Xeon).", "RPBE single point on a slab, with a search for lower electronic states, 2 runs (64 to 83 atoms): 145 to 187 s each on 16 vCPUs (AMD EPYC, Intel Xeon).", "rev-vdW-DF2 force constants of an adsorbate by finite differences in the DFT code, 4 runs (83 atoms): 636 to 2,111 s each on 16 vCPUs (AMD EPYC, Intel Xeon)."]}